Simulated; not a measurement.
{"formula": "LaCoZn2", "space_group": "Cmcm", "property": "surface energy and work function", "of": {"face": "(0 1 0)", "termination": "La, with 2 Zn at 1.15 Å beneath it as cut"}, "method": {"name": "r²SCAN on a slab", "program": "dft", "known_error": "In our r²SCAN tests on four faces of Fe and Ni, work functions were 0.25 to 1.0 eV too low, and Fe's mean surface energy matched measurement; other magnets' are untested."}, "notes": ["The slab was started in the crystal's magnetic order, and no other was tried at the face.", "The surface stress is rough: in our test on one face of a metal, it went from 0.8 to 1.9 N/m with the mesh and the thickness.", "The moments are sizes, for each element's outermost atoms, however deep those lie. Each is within a sphere whose radius is about 0.4 of its atom's shortest bond, so a change in that bond at the face changes the value by that alone.", "The cut breaks 26.4 La–Zn (3.28 Å), 6.6 La–Co (2.50 Å) and 6.6 La–La (3.96 Å) bonds per nm², for the two new faces together.", "The slab is bare and stoichiometric. A learned potential (PET-OMat) chose its cut and starting positions, from which r²SCAN relaxed it. A reconstruction may have been missed, and no other thickness was tried.", "The remaining notes are on the crystal's structure and ground state.", "r²SCAN puts the magnetic metals Cr, Fe and Co too low in energy beside many of their compounds, so one that has been made can seem unstable, most of all where that element is among its competing phases.", "r²SCAN can give a metal moments that are too large, or that the real one lacks, and can choose the wrong order."], "caution": "The crystal's structure or ground state is in some doubt; see the notes after the results.", "structure": {"cell": {"a": 3.95, "b": 9.792, "c": 7.676}, "sites": [["La", "4c", 0, 0.0495, 0.25], ["Co", "4c", 0, 0.7941, 0.25], ["Zn", "8f", 0, 0.3331, 0.0485]], "relaxed_in": "r²SCAN", "starting_structure": "a calculated one from the Alexandria database", "slab": {"atoms": 32, "thickness_A": 19.6, "surface_cell": {"a": 3.95, "b": 7.68, "gamma": 90.0}}}, "values": {"surface_energy_J_per_m2": 0.96, "work_function_eV": 2.61, "tensile_surface_stress_averaged_over_directions_N_per_m": 0.5, "outer_atoms_move_out_from_slab_middle_A": {"La": -0.18}, "moment_within_spheres_of_topmost_atoms_μB": {"Co": 1.69}, "their_moment_within_spheres_in_the_crystal_μB": {"Co": 1.09}}, "ground_state": {"method": "r²SCAN", "program": "dft", "energy_above_hull_meV_per_atom": 91, "magnetic_order": "antiferromagnetic", "kind_of_order_is_decided_in_this_method": false}, "notes_on_the_results": {"notes": ["The remaining notes are on the crystal's structure and ground state.", "The magnetic order is undecided, since the lowest states are too close to rank with confidence."]}, "run_times": {"this_property": ["The learned potential PET-OMat, first guess at the structure, which DFT may not use (16 atoms): 15 s on 4 vCPUs (AMD EPYC).", "The learned potential PET-OMat, screening and relaxations of candidate slabs, 3 runs (at most 96 atoms): from 40 s (1 face) to 7.4 min (13 faces) on 16 vCPUs (AMD EPYC), summing to 9.4 min.", "r²SCAN relaxation in a fixed cell, 3 runs (spin-polarised, cell with vacuum): from 87 s (32 atoms, 50 k-points, 5 steps) to 5.7 min (48 atoms, 20 k-points, 6 steps) on 16 vCPUs (Intel Xeon), summing to 8.7 min.", "r²SCAN single point, 6 runs (spin-polarised): from 62 s (16 atoms, 756 k-points) to 5.7 min (48 atoms, 48 k-points, cell with vacuum) on 16 vCPUs (Intel Xeon), summing to 12 min.", "Together these used 8.1 vCPU-hours.", "These runs were for 3 cuts of its faces together."]}}